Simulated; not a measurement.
{"formula": "Rh5Zn2Sn", "space_group": "I4/mmm", "property": "relaxed structure and formation energy", "method": {"name": "r²SCAN", "program": "dft", "known_error": "On alloys and other crystals with few anions or none in our tests, it missed measured formation enthalpies by 0.05 eV per atom and volumes by 1.5% on average. Its competing phases and elements may have used any of our builds. Put on one zero, their energies agreed within 0.13 meV per atom in nine of ten, but about one magnetic run in fifty ended in another state."}, "notes": ["A learned potential took the relaxation's first steps, and DFT finished it. No distortion of lower symmetry was looked for, except any that an order of spins or orbitals brings, so the crystal may be unstable against one.", "The values with spin–orbit coupling rest on a further run, with no atom moved. All the others leave it out.", "The hull is built from a list of measured and predicted phases of these elements, in the same method. Most of those were relaxed by a learned potential and then loosely by DFT, which in a few left the potential's cell as it was.", "In our tests the cohesive energies of 22 transition metals missed by 0.4 eV per atom on average, and a compound carries its elements' errors in proportion.", "The states at the Fermi level are averaged over about 0.1 eV.", "A label such as Rh1 counts that element's sites, in the structure's order.", "The formation energy is relative to fcc Rh, hcp Zn and grey Sn.", "Our list of phases has no other structure of this formula, so none was compared.", "r²SCAN puts grey tin, the reference for Sn, about 0.1 eV per atom too far below white tin, the metal (against the real difference in Mehl et al., arXiv:2010.07168). So a metal's formation energy can be about 0.1 eV too high for each Sn atom, as our fit to measured intermetallics also finds, with a wide scatter. That changes its energy above the hull only where elemental Sn is a competing phase."], "structure": {"cell": {"a": 4.039, "c": 13.939}, "sites": [["Rh", "2a", 0, 0, 0], ["Rh", "8g", 0, 0.5, 0.132], ["Zn", "4e", 0, 0, 0.2494], ["Sn", "2b", 0, 0, 0.5]], "relaxed_in": "r²SCAN", "before_relaxation": {"source": "a calculated one from the Alexandria database", "space_group": "I4/mmm", "cell": {"a": 4.07, "c": 14.181}, "sites": [["Rh", "2a", 0, 0, 0], ["Rh", "8g", 0, 0.5, 0.1315], ["Zn", "4e", 0, 0, 0.2493], ["Sn", "2b", 0, 0, 0.5]]}}, "values": {"formation_energy_eV_per_atom": -0.343, "energy_above_hull_meV_per_atom": 65, "cohesive_energy_eV_per_atom": 4.52, "band_gap_eV": 0.0, "states_at_fermi_level_per_eV_per_atom": 0.51, "unenhanced_sommerfeld_coefficient_mJ_per_K2_per_mol_of_atoms": 1.2, "density_g_per_cm3": 11.16, "volume_Å3_per_atom": 14.21, "magnetic_order": "none", "formation_energy_with_spin_orbit_eV_per_atom": -0.34, "band_gap_with_spin_orbit_eV": 0.0, "states_at_fermi_level_with_spin_orbit_per_eV_per_atom": 0.51, "dimensions_of_bonding": 3, "is_polar": false, "nearest_neighbours_Å": {"Rh–Zn": 2.6, "Rh–Rh": 2.73, "Rh–Sn": 2.73}, "neighbours": {"Rh1": "8 Rh at 2.73 Å and 4 Sn at 2.86 Å [cuboctahedron]", "Rh2": "4 Zn (2 at 2.60 and 2 at 2.61 Å), 6 Rh (2 at 2.73 and 4 at 2.86 Å) and 2 Sn at 2.73 Å [cuboctahedron]", "Zn": "8 Rh (4 at 2.60 and 4 at 2.61 Å) and 4 Zn at 2.86 Å [cuboctahedron]", "Sn": "12 Rh (8 at 2.73 and 4 at 2.86 Å) [cuboctahedron]"}, "shortest_distances_of_other_pairs_Å": {"Zn–Sn": 3.49}, "lowest_mixture_of_other_formulas": [{"formula": "Rh3Zn2Sn", "space_group": "P-3m1", "share_of_atoms": 0.75, "formation_energy_eV_per_atom": -0.543, "structure_is_by_analogy": true}, {"formula": "Rh", "share_of_atoms": 0.25}], "energy_above_that_mixture_meV_per_atom": 65}, "notes_on_the_results": {"notes": ["No lower state came from starting with parallel spins."]}, "run_times": {"relaxation_and_ground_state": ["The learned potential PET-MAD, first guess at the structure, which DFT may not use (8 atoms): 11 s on 4 vCPUs (AMD EPYC).", "r²SCAN single point, 5 runs (8 atoms): from 6 s (288 k-points, light settings) to 12 s (800 k-points) on 4 vCPUs, summing to 44 s.", "r²SCAN relaxation (8 atoms, 400 k-points, 5 steps): 14 s on 4 vCPUs (Intel Xeon).", "r²SCAN single point with band energies (8 atoms, 400 k-points, bands at 172 k-points): 16 s on 4 vCPUs (AMD EPYC).", "r²SCAN single point with density of states (8 atoms, 147 k-points, 1,176-point k-mesh for the density of states): 8 s on 4 vCPUs (AMD EPYC).", "r²SCAN+SOC single point with density of states (8 atoms, 147 k-points, 1,176-point k-mesh for the density of states): 12 s on 16 vCPUs (AMD EPYC).", "Together these used 9.4 vCPU-minutes."]}}